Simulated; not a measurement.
{"formula": "Ba6RhSe2Br3", "space_group": "C2/m", "property": "Bader charges", "method": {"name": "r²SCAN+rVV10, with Bader's analysis of the density", "program": "our DFT code", "known_error": "In our tests on over 100 crystals, our DFT code's and VASP's mean charges of an element differed by 0.01 e in the median, and by about 0.3 e at most, in perchlorates, where our DFT code's match a calculation with all the electrons."}, "notes": ["A Bader charge is not an oxidation state: in a salt it's usually smaller, and in an alloy it also counts how the atoms share the space.", "Our own script averages the atoms' charges, and gives any maximum of the density on a bond between two like atoms of a non-metal or metalloid to those atoms.", "The remaining notes are on the crystal's structure and ground state.", "r²SCAN+rVV10 can give a metal moments that are too large, or that the real one lacks, and can choose the wrong order."], "caution": "Some of these results are doubtful; see the notes after them.", "structure": {"cell": {"a": 8.158, "b": 13.91, "c": 8.133, "beta": 109.93}, "sites": [["Ba", "4i", 0.2437, 0, 0.7653], ["Ba", "8j", 0.2269, 0.1544, 0.2179], ["Rh", "2a", 0, 0, 0], ["Se", "4g", 0, 0.3338, 0], ["Br", "2d", 0, 0.5, 0.5], ["Br", "4h", 0, 0.1801, 0.5]], "relaxed_in": "r²SCAN+rVV10", "starting_structure": "a calculated one from the Alexandria database"}, "values": {"mean_charges_e": null}, "ground_state": {"method": "r²SCAN+rVV10", "program": "our DFT code", "energy_above_hull_meV_per_atom": 18, "magnetic_order": "ferromagnetic"}, "notes_on_the_results": {"notes": ["A run for this analysis departs from the ground state's: a moment differs by 1.34 μB. So one of the two isn't converged, or they are in different states. For that reason its figures, which follow, don't count as the crystal's values.", "Bader charges, in e, as each element's mean: Ba +1.27, Rh −1.98, Se −1.47 and Br −0.90.", "The atoms' regions have mean volumes, in Å³, of: Ba 30.1, Rh 42.5, Se 42.7 and Br 41.8."]}, "run_times": {"this_property": ["Our DFT code, r²SCAN+rVV10 single point with Bader charges (12 atoms, 6×6×6 k-mesh, spin-polarised): 3.0 min on 16 vCPUs (Intel Xeon)."]}}